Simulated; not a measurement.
{"formula": "Mg3Rh4Cu", "space_group": "Pmmm", "property": "magnetic ground state among collinear orders", "method": {"name": "r²SCAN", "program": "dft", "known_error": "On metals with no moment on V to Ni or in an f shell in our tests, it told rightly whether a magnet has a net moment or is an antiferromagnet in 4 of 7, gave moments to 7 of 18 that have no magnetic order, and made weak magnets' moments several times too large. Its competing phases and elements may have used any of our builds. Put on one zero, their energies agreed within 0.13 meV per atom in nine of ten, but about one magnetic run in fifty ended in another state."}, "notes": ["The moments are spins alone, and a site's is that within a sphere whose radius is about 0.4 of its atom's shortest bond.", "A label such as Rh2 counts that element's sites, in the structure's order."], "caution": "Some of these results are doubtful; see the notes after them.", "values": {"magnetic_order": "antiferromagnetic", "kind_of_order_is_decided_in_this_method": false, "net_moment_μB_per_formula_unit": 0.0, "site_moments_μB": {"Rh2": [0.27, -0.27], "Rh3": [0.15, -0.15], "Cu": [0.12, -0.12]}, "list_of_orders": [{"order": "the ground state's order (spins opposed in all of the Rh3–Rh3 pairs at 4.50 Å)", "energy_meV_per_magnetic_atom": -1.0}, {"order": "parallel spins", "energy_meV_per_magnetic_atom": 0}, {"order": "no moments", "energy_meV_per_magnetic_atom": 0.8}]}, "structure": {"cell": {"a": 3.059, "b": 4.294, "c": 8.62}, "sites": [["Mg", "1a", 0, 0, 0], ["Mg", "2r", 0, 0.5, 0.2523], ["Rh", "1f", 0.5, 0.5, 0], ["Rh", "1h", 0.5, 0.5, 0.5], ["Rh", "2s", 0.5, 0, 0.2606], ["Cu", "1c", 0, 0, 0.5]], "relaxed_in": "r²SCAN", "starting_structure": "a calculated one from the Alexandria database"}, "ground_state": {"method": "r²SCAN", "program": "dft", "energy_above_hull_meV_per_atom": 48}, "notes_on_the_results": {"notes": ["By their coarse meshes of k-points, the list's energies can be several meV off.", "The magnetic order is undecided, since the lowest states are too close to rank with confidence. One of them has a net moment of 0.4 μB per formula unit, and the values are for another. Spins are parallel out to 4.29 Å, and opposed in all of the Rh3–Rh3 pairs at 4.49 Å and in none at 5.14 Å. The spins form (001) layers 2.1 to 4.5 Å apart, three up and three down. DFT often gives a metal weak moments that the real one lacks, so this one's may not be real.", "This is the lowest state found from 18 collinear starts. The list's distances and energies, per magnetic atom, are from rougher runs with fewer k-points, on the structure relaxed from parallel spins. With the two compared states relaxed and with the full k-points, this state lies 0.7 meV per magnetic atom below parallel spins. The atoms that count as magnetic here are 3/4 of the Rh."]}}